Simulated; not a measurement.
{"formula": "WSe2", "space_group": "R3m", "property": "lattice thermal conductivity", "of": {"temperature_K": 600}, "method": {"name": "the phonons' Boltzmann equation with three-phonon, four-phonon and isotope scattering, and wave-like tunnelling between branches, on forces from r²SCAN+rVV10", "program": "The DFT code, phono3py 4.13 and FourPhonon 1.3, with our own scripts for the force constants", "known_error": "In our test of r²SCAN+rVV10 near 300 K on 14 crystals of layers or chains, and none of molecules, it was typically a factor of 1.4 from the measured value, and mostly too high."}, "notes": ["The conductivity is a mean over directions, for the perfect lattice as it is at 0 K, whether or not that survives to this temperature.", "The force constants were fitted to the forces in 128 randomly displaced supercells, with Born charges found by perturbation theory with r²SCAN.", "Across weak bonds the value is the least sure: in three layered crystals, other random supercells moved it by 11 to 24%, and the ratio of the best direction to the worst by up to 37%.", "The strongest bonds set the cubic forces' share, which says little of a loosely held atom.", "The carriers' medians are weighted by the heat that each mode carries, and that of the free path needn't be the product of the other two. These medians follow whichever modes still carry the heat, so more scattering can raise them.", "The carriers' speed along a direction is only its part that way, and the figures that name no direction are of the mean.", "Branches are counted from the lowest at each wavevector.", "The phonons' mesh has 4,761 wavevectors, and a listed mode's share of the heat is that of all its equivalent wavevectors together. The modes nearest Γ also stand for the longer waves that the mesh misses, so their shares, and those of the lowest frequencies, depend on the mesh.", "The grains' walls are taken to scatter every phonon. The values by axis within one grain have the bulk crystal's tunnelling.", "An element's sites are numbered in the order in which the structure lists them.", "Wavevectors q are in the reciprocal axes of the conventional cell.", "The values leave out spin–orbit coupling.", "The remaining notes are on the crystal's structure and ground state.", "The gap in r²SCAN+rVV10 is typically 20 to 30% too narrow, by our tests.", "With spin–orbit coupling a gap in r²SCAN+rVV10 is usually too narrow, so it needn't be nearer the real one than the gap without."], "structure": {"cell": {"a": 3.302, "c": 19.741}, "sites": [["W", "3a", 0, 0, 0], ["Se", "3a", 0, 0, 0.2491], ["Se", "3a", 0, 0, 0.4177]], "relaxed_in": "r²SCAN+rVV10", "starting_structure": "a calculated one from the Alexandria database"}, "values": {"conductivity_W_per_m_K": 19, "conductivity_by_axis_W_per_m_K": {"a": 27, "b": 27, "c": 1.0}, "isotopically_pure_conductivity_W_per_m_K": 19, "conductivity_in_100_nm_grains_W_per_m_K": 10, "conductivity_by_axis_within_one_100_nm_grain_W_per_m_K": {"a": 15, "b": 15, "c": 0.52}, "frequency_below_which_heat_is_carried_in_100_nm_grains_cm-1": {"50%": 80, "90%": 121}, "percent_of_heat_by_the_lowest_three_branches_in_100_nm_grains": 93, "lattice_thermal_diffusivity_mm2_per_s": 9.5, "isochoric_heat_capacity_MJ_per_m3_K": 1.96, "heat_carriers": {"median_free_path_nm": 63, "median_speed_km_per_s": 2.6, "median_lifetime_ps": 21, "percent_of_heat_capacity_that_carries_half_the_heat": 3.9}, "heat_carriers_along_the_best_direction": {"median_speed_km_per_s": 2.3, "median_lifetime_ps": 21, "percent_of_heat_capacity_that_carries_half_the_heat": 2.5}, "heat_carriers_along_the_worst_direction": {"median_speed_km_per_s": 1.1, "median_lifetime_ps": 49, "percent_of_heat_capacity_that_carries_half_the_heat": 0.16}, "frequency_below_which_heat_is_carried_cm-1": {"50%": 71, "90%": 112}, "percent_of_heat_by_frequency_cm-1": {"0 to 20": 4, "20 to 40": 15, "40 to 60": 17, "60 to 80": 23, "80 to 100": 21, "100 to 120": 13, "120 to 140": 3, "over 140": 4}, "percent_of_heat_by_branch": {"1": 26, "2": 33, "3": 36, "4": 1, "5": 1, "6": 0, "7 to 9": 2}, "modes_that_carry_the_most_heat": [{"branch": 3, "at": "q = (1/23, 0, 0)", "equivalent_wavevectors": 6, "frequency_cm-1": 24, "speed_km_per_s": 4.7, "lifetime_ps": 96, "percent_of_heat": 2.0}, {"branch": 3, "at": "q = (0, 1/23, 1/3)", "equivalent_wavevectors": 6, "frequency_cm-1": 25, "speed_km_per_s": 4.4, "lifetime_ps": 100, "percent_of_heat": 1.9}, {"branch": 3, "at": "q = (1/23, 0, 1/3)", "equivalent_wavevectors": 6, "frequency_cm-1": 26, "speed_km_per_s": 4.4, "lifetime_ps": 73, "percent_of_heat": 1.3}, {"branch": 2, "at": "q = (1/23, 0, 0)", "equivalent_wavevectors": 6, "frequency_cm-1": 15, "speed_km_per_s": 2.9, "lifetime_ps": 120, "percent_of_heat": 0.9}, {"branch": 3, "at": "q = (1/23, 1/23, 1/3)", "equivalent_wavevectors": 12, "frequency_cm-1": 42, "speed_km_per_s": 4.4, "lifetime_ps": 31, "percent_of_heat": 0.9}, {"branch": 3, "at": "q = (2/23, 1/23, 0)", "equivalent_wavevectors": 12, "frequency_cm-1": 61, "speed_km_per_s": 4.1, "lifetime_ps": 32, "percent_of_heat": 0.7}, {"branch": 2, "at": "q = (1/23, 0, 1/3)", "equivalent_wavevectors": 6, "frequency_cm-1": 16, "speed_km_per_s": 2.6, "lifetime_ps": 110, "percent_of_heat": 0.7}, {"branch": 3, "at": "q = (1/23, 2/23, 1/3)", "equivalent_wavevectors": 12, "frequency_cm-1": 61, "speed_km_per_s": 4.1, "lifetime_ps": 31, "percent_of_heat": 0.7}], "heat_capacity_weighted_anharmonic_linewidth_percent_of_frequency": 0.49, "cubic_forces_at_classical_thermal_displacements_percent_of_harmonic": 17, "four_phonon_percent_of_heat_carrying_phonons_scattering": 5, "tunnelling_percent_of_conductivity": 0}, "ground_state": {"method": "r²SCAN+rVV10", "program": "dft", "energy_above_hull_meV_per_atom": 0, "magnetic_order": "none"}, "notes_on_the_results": {"notes": ["The conductivity would be 7% higher without four-phonon scattering, and 20% lower in the relaxation-time approximation.", "Our own correction for the longest sound waves, which phono3py's mesh samples poorly, gives 4% of the conductivity.", "By the fitted force constants, the lowest optical mode at Γ is 175 cm⁻¹, moving the atoms mostly perpendicular to c, with 100% of its kinetic energy on Se (50% on Se2 and 50% on Se1); and the lowest mode of the waves that double the cell, at q = (0, 0, 3/2), is 20 cm⁻¹, moving the atoms mostly perpendicular to c, with 54% of its kinetic energy on W and 46% on Se (23% on Se1 and 23% on Se2). Under 40 cm⁻¹ the fit can be off by tens of cm⁻¹, and can hide a weak instability.", "A separate calculation of its harmonic spectrum, by frozen waves, found no imaginary mode at its own wavevectors."]}, "run_times": {"this_property": ["Drawing of randomly displaced supercells: 1 s on 4 vCPUs (Intel Xeon).", "r²SCAN+rVV10 single point, 48 runs: from 10 s (30 atoms, 15 k-points) to 31 s (24 atoms, 18 k-points) on 16 vCPUs, summing to 12 min.", "r²SCAN+rVV10 single point, 84 runs: from 16 s (21 atoms, 12 k-points) to 33 s (27 atoms, 12 k-points) on 4 vCPUs (AMD EPYC), summing to 33 min.", "r²SCAN DFPT permittivity and Born charges with their ground state (3 atoms, 256 k-points, further k-points of its own for the field's response): 20 s on 4 vCPUs (AMD EPYC).", "phono3py and FourPhonon, phonon Boltzmann transport with three-phonon scattering and randomly sampled four-phonon processes, after a fit of force constants to given forces (3 atoms, 4,761 three-phonon q-points): 3.1 min on 16 vCPUs (AMD EPYC).", "Together these used 6.1 vCPU-hours."]}}